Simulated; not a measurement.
{"formula": "RbLiMnSe2", "space_group": "I-4m2", "property": "orbital make-up of the electronic states", "method": {"name": "r²SCAN+rVV10, with Löwdin's projections of the states", "program": "our DFT code", "known_error": "In our tests on 61 crystals, our DFT code and VASP agreed within 0.05 eV on a centre and 1 point on a share nine times in ten, but another choice of orbitals often changes a share by 10 to 60% of itself, and typically moves a centre by 0.1 eV, or by 0.3 for an early metal's d and 0.7 for a metal's p."}, "notes": ["Our DFT code projects the states on free atoms' orbitals, made orthogonal by Löwdin's method, and our own script averages over energy, so counts and shares are approximate.", "A shell's centre is the mean energy of the middle 80% of its filled states, over all its element's atoms, and its marks are the means around their 10% and 90% points. Its count includes its share of the bonds, so a formally empty shell has one too.", "Energies are from the valence-band top, and states are counted down to −12 eV, or −17 for Rb 4p and Se 4p. A shell may have gaps between its marks, so its centre is a mean and needn't be a level. Weight in a distant band can pull a mark far out, and the centre too.", "The shares of the highest filled and the lowest empty state are means over any states that are degenerate with them. Those within 0.3 eV can differ, since a flatter band nearby can outweigh that state.", "The rest of the states lies in shells that aren't named, such as most elements' outer s, or in no orbital, as between the atoms. At the lowest empty state it is so large that the named shells are a poor description. Most metals' empty p shells aren't projected on, so their neighbours' counts and shares take in part of that weight.", "These states are calculated without spin–orbit coupling, which would split Rb 4p and Se 4p.", "The remaining notes are on the crystal's structure and ground state.", "Without a U, the gap in r²SCAN+rVV10 of a compound with moments on an open d shell can be several times too narrow.", "r²SCAN+rVV10 can choose the wrong magnetic order, or give one to a crystal that really has none."], "structure": {"cell": {"a": 4.207, "c": 13.938}, "sites": [["Rb", "2a", 0, 0, 0], ["Li", "2c", 0, 0.5, 0.25], ["Mn", "2d", 0, 0.5, 0.75], ["Se", "4e", 0, 0, 0.3521]], "relaxed_in": "r²SCAN+rVV10", "starting_structure": "a calculated one, made by putting other elements into a structure from the Materials Project or the Crystallography Open Database and relaxing it with the learned potential PET-OMat"}, "values": {"filled_shells": {"Rb 4p": {"electrons_per_atom": 6.0, "centre_eV": -10.96, "lower_mark_eV": -11.1, "upper_mark_eV": -10.9}, "Mn 3d": {"electrons_per_atom": 5.4, "centre_eV": -2.53, "lower_mark_eV": -3.5, "upper_mark_eV": -0.7}, "Se 4p": {"electrons_per_atom": 5.2, "centre_eV": -2.16, "lower_mark_eV": -3.7, "upper_mark_eV": -0.6}}, "shares_within_0.3_eV_of_the_valence_band_top_percent": {"Se 4p": 71, "Mn 3d": 26, "the rest": 3}, "shares_within_0.3_eV_of_the_conduction_band_bottom_percent": {"Mn 3d": 67, "Se 4p": 3, "the rest": 30}, "shares_of_the_highest_filled_state_percent": {"Se 4p": 77, "Mn 3d": 21, "the rest": 2}, "shares_of_the_lowest_empty_state_percent": {"Mn 3d": 54, "Se 4p": 1, "the rest": 45}}, "ground_state": {"method": "r²SCAN+rVV10", "program": "our DFT code", "energy_above_hull_meV_per_atom": 0, "magnetic_order": "antiferromagnetic"}, "notes_on_the_results": {"notes": ["The highest energy at which Rb 4p holds most of the states is −10.82 eV, and the next band begins 6.70 eV above that."]}, "run_times": {"this_property": ["Our DFT code, r²SCAN+rVV10 single point with density of states (10 atoms, 5×5×5 k-mesh, 10×10×10 k-mesh for the density of states, spin-polarised): 77 s on 16 vCPUs (Intel Xeon)."]}}